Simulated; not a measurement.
{"formula": "La2MgPd2", "space_group": "P4/mbm", "property": "optical response and colour of a metal", "method": {"name": "r²SCAN", "program": "dft", "known_error": "In our tests on 21 metals, its reflectance near 633 nm missed the measured one by 4 percentage points in the median, but by 19 to 28 in copper, TiN and AuAl₂, and in an earlier test by 38 in VN."}, "notes": ["The spectrum is that of independent particles, without local fields or spin–orbit coupling. The free electrons' damping isn't calculated, but taken as 0.1 eV. The transitions between bands are smeared by 0.1 eV, and their lifetimes, which would smooth peaks and dips, are left out.", "A reflectance is a flat surface's at normal incidence, and the colour is that of its mirror reflection in daylight. They and ε are means over polarisations. The film is free-standing and has that mean ε, and the sunlight is AM1.5G. The sphere is far smaller than the wavelength, and a value for a range is a mean over photon energy. The dip is the lowest clear local minimum from 390 to 750 nm, and its place is only rough.", "r²SCAN misplaces the f levels of La, so the transitions from or to them are unreliable.", "The lowest plasmon is taken as the first energy at which ε₁ rises through zero with an ε₂ under 2, or under 5 if that zero is sharp. The strongest peak of energy loss can lie far higher. Over 8 eV ε₁ often grazes zero, so the plasmon can be many eV wide, and another zero could have counted. Its energy hasn't been tested against measurement."], "values": {"unscreened_plasma_energy_of_free_electrons_eV": 3.3, "least_unscreened_plasma_energy_over_polarisations_eV": 3.2, "polarisation_of_plasmon_and_onset": "none, as they are those of the mean ε", "lowest_plasmon_eV": 10.58, "interband_onset_eV": null, "reflectance_percent": {"450 nm": 45, "550 nm": 50, "633 nm": 55, "650 nm": 58}, "permittivity_at_633_nm": {"ε1": -4.6, "ε2": 12}, "dip_in_reflectance": {"wavelength_nm": 430, "reflectance_percent": 42}, "interband_ε2": {"0.5 eV": 73, "0.75 eV": 47, "1 eV": 32, "1.25 eV": 34, "1.5 eV": 22, "2 eV": 12, "3 eV": 10, "5 eV": 6.3}, "plasmonic_quality_−ε1/ε2_at_633_nm": 0.37, "colour_CIELAB": {"L*": 77, "a*": 0, "b*": 6, "C*": 6}, "sunlight_absorbed_by_an_opaque_piece_percent": 41, "daylight_through_a_10_nm_film_percent": 34, "width_of_hyperbolic_range_eV": 0.0, "absorption_of_a_small_sphere_in_water_um2_per_um3": {"400 to 700 nm": 22, "700 to 1350 nm": 5.4}, "mean_interband_ε2_from_800_to_2500_nm": 39}, "structure": {"cell": {"a": 7.88, "c": 4.035}, "sites": [["La", "4g", 0.172, 0.672, 0], ["Mg", "2b", 0, 0, 0.5], ["Pd", "4h", 0.3692, 0.8692, 0.5]], "relaxed_in": "r²SCAN", "starting_structure": "a calculated one from the Open Quantum Materials Database"}, "ground_state": {"method": "r²SCAN", "program": "dft", "energy_above_hull_meV_per_atom": 0, "magnetic_order": "none"}, "notes_on_the_results": {"notes": ["The free electrons' plasma energy is 3.30 eV (3.2 across c and 3.5 along c). The mean ε₁ first rises through zero at 3.09 eV, but with an ε₂ of 10 that is too damped to count as a plasmon. The lowest zero that is sharp, or has little loss, is the plasmon at 10.58 eV.", "The mean ε₂ of the transitions between bands is already over 1 at 0.3 eV, the lowest energy that is looked at, so no onset is given. A clear window, in which it stays under 1 just above the plasmon, is looked for only where the plasmon lies under 5 eV.", "At 633 nm, by axis, ε is −6.9 + 12i across c and −0.06 + 13i along c. Depending on the polarisation, it reflects 60% across c and 46% along c, a contrast of 14 points.", "The absorption of a small sphere of it in water has no strong, clear peak between 0.5 and 5 eV, but rises to 73 μm² per μm³ by 5 eV. The sphere's plasmon needs ε₁ near −3.5 and a small ε₂.", "From 1.97 eV to 2.58 eV, ε₁ is negative for one polarisation and positive for another, and that is the widest of several such stretches. But to count as hyperbolic it has to be larger in size than ε₂ in both, and no such range is 0.05 eV wide. Within that stretch it comes nearest at 2.28 eV, where ε is −3.9 + 12i across c and 3.0 + 14i along c."]}, "run_times": {"this_property": ["r²SCAN single point with independent-particle optics (10 atoms, 224 k-points, 112-point k-mesh for the optics, 208 bands, k·p interpolation between the k-points): 2.5 min on 4 vCPUs (AMD EPYC)."]}}